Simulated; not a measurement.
{"formula": "C6H6Au2N4Sn", "space_group": "C2/c", "property": "electric field gradients and quadrupole couplings", "method": {"name": "r²SCAN+rVV10", "program": "dft", "known_error": "These runs use's own PAW data, which differ from the ground state's."}, "notes": ["The gradients are for atoms at rest. Vzz is the tensor's principal value of largest size. A coupling is the size of eQVzz/h, for the isotope's tabulated quadrupole moment Q (Stone, IAEA, INDC(NDS)-0833, 2021). A site's number counts its element's sites in the structure's order.", "Spin–orbit coupling is left out, which can move the gradients at and beside Au and Sn. In our tests it moved some heavy elements' by next to nothing, and Bi's in Bi₂Se₃ by over half.", "Our tests had no ²H, and no ¹⁴N in a molecule. Where water or a CH₃, NH₃ or NH₄ group turns, a measured coupling is an average, and can be far smaller.", "The remaining notes are on the crystal's structure and ground state.", "The gap in r²SCAN+rVV10 is typically 20 to 30% too narrow, by our tests.", "With spin–orbit coupling a gap in r²SCAN+rVV10 is usually too narrow, so it needn't be nearer the real one than the gap without."], "caution": "The crystal's structure or ground state is in some doubt; see the notes after the results.", "values": {"sites": {"Au1": {"Vzz_1e21_V_per_m2": -83.4, "asymmetry": 0.12, "Vzz_axis": "towards a neighbouring C", "isotope": "197Au", "quadrupole_coupling_size_MHz": 1103, "highest_NQR_line_MHz": 553}, "Au2": {"Vzz_1e21_V_per_m2": -89.5, "asymmetry": 0.07, "Vzz_axis": "towards a neighbouring C", "isotope": "197Au", "quadrupole_coupling_size_MHz": 1183, "highest_NQR_line_MHz": 592}, "Sn": {"Vzz_1e21_V_per_m2": -66.1, "asymmetry": 0.03}, "C1": {"Vzz_1e21_V_per_m2": -6.05, "asymmetry": 0.06}, "C2": {"Vzz_1e21_V_per_m2": -6.05, "asymmetry": 0.06}, "C3": {"Vzz_1e21_V_per_m2": 1.08, "asymmetry": 0.18}, "N1": {"Vzz_1e21_V_per_m2": -5.77, "asymmetry": 0.03, "isotope": "14N", "quadrupole_coupling_size_MHz": 2.85, "highest_NQR_line_MHz": 2.16}, "N2": {"Vzz_1e21_V_per_m2": -5.88, "asymmetry": 0.06, "isotope": "14N", "quadrupole_coupling_size_MHz": 2.9, "highest_NQR_line_MHz": 2.22}, "H1": {"Vzz_1e21_V_per_m2": 2.78, "asymmetry": 0.01, "isotope": "2H", "quadrupole_coupling_size_MHz": 0.192, "highest_NQR_line_MHz": 0.144}, "H2": {"Vzz_1e21_V_per_m2": 2.78, "asymmetry": 0.01, "isotope": "2H", "quadrupole_coupling_size_MHz": 0.192, "highest_NQR_line_MHz": 0.144}, "H3": {"Vzz_1e21_V_per_m2": 2.79, "asymmetry": 0.01, "isotope": "2H", "quadrupole_coupling_size_MHz": 0.193, "highest_NQR_line_MHz": 0.145}}}, "structure": {"cell": {"a": 18.242, "b": 10.605, "c": 6.318, "beta": 109.47}, "sites": [["Au", "4a", 0, 0, 0], ["Au", "4e", 0, 0.2672, 0.25], ["Sn", "4c", 0.25, 0.25, 0], ["C", "8f", 0.099, 0.2727, 0.5014], ["C", "8f", 0.1055, 0.0674, 0.0537], ["C", "8f", 0.196, 0.3946, 0.1241], ["N", "8f", 0.1573, 0.2749, 0.6496], ["N", "8f", 0.1665, 0.1104, 0.0819], ["H", "8f", 0.1341, 0.3943, 1.0282], ["H", "8f", 0.2053, 0.3746, 0.3], ["H", "8f", 0.222, 0.4847, 0.1074]], "relaxed_in": "r²SCAN+rVV10", "starting_structure": "a measured one from the Crystallography Open Database"}, "ground_state": {"method": "r²SCAN+rVV10", "program": "dft", "energy_above_hull_meV_per_atom": 332, "magnetic_order": "none"}, "notes_on_the_results": {"notes": ["By Löwdin's projections in the DFT code, Au1's d orbitals hold 9.48 electrons, and dxy + dx²−y² − (dxz + dyz)/2 − dz² is +0.38, with z along the axis of Vzz; Au2's d orbitals hold 9.49 electrons, and dxy + dx²−y² − (dxz + dyz)/2 − dz² is +0.38, with z along the axis of Vzz. These counts move charge from anions to cations, so they compare only between sites with like neighbours, and to about 0.03 electron. A positive imbalance makes Vzz more positive, but uneven p orbitals, which aren't counted, often outweigh it.", "The gradient at Au1 and Au2 is less sure than the known error says. Those of linear gold(I) were 11 to 38% too small, and those of square-planar gold(III) up to 1.9 mm/s off, most of all where the measured one is near zero.", "The remaining notes are on the crystal's structure and ground state.", "Its volume ends 7% smaller than in the measured structure from which it began."]}, "run_times": {"this_property": ["r²SCAN+rVV10 single point with electric field gradients (38 atoms, 72 k-points): 91 s on 4 vCPUs (Intel Xeon).", "r²SCAN+rVV10 single point (38 atoms, 72 k-points): 23 s on 16 vCPUs (AMD EPYC).", "Together these used 12 vCPU-minutes."]}}